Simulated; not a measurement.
{"formula": "ScTaO4", "space_group": "P2/c", "property": "a calculation that gave no result", "of": {"calculation": "a search for hops in a learned potential", "settings": {"ion": "Sc", "by": "interstitial"}}, "method": {"name": "a search for hops in a learned potential, for the crystal as relaxed in r²SCAN", "program": "UPET 0.3.1, and the DFT code"}, "notes": ["The remaining notes are on the crystal's structure and ground state.", "In a wide-gap oxide of Ti, V, Nb, Ta, Mo or W, the gap in r²SCAN is typically 0 to 15% below the measured edge of absorption, by our tests."], "caution": "The crystal's structure or ground state is in some doubt; see the notes after the results.", "structure": {"cell": {"a": 4.807, "b": 5.69, "c": 5.11, "beta": 91.42}, "sites": [["Sc", "2e", 0, 0.1771, 0.25], ["Ta", "2f", 0.5, 0.6778, 0.25], ["O", "4g", 0.2358, 0.1159, 0.5944], ["O", "4g", 0.2824, 0.3932, 0.0646]], "relaxed_in": "r²SCAN", "starting_structure": "a calculated one from the Materials Project"}, "ground_state": {"method": "r²SCAN", "program": "dft", "energy_above_hull_meV_per_atom": 0, "magnetic_order": "none"}, "notes_on_the_results": {"notes": ["No barrier is given for interstitial Sc, since the search in the learned potential failed to reach the saddle of a hop that may decide the barrier, and a second search, in PET-OMat, gave no sound path either. So DFT had no sound path to calculate. The search ran in the learned potential PET-MAD, in a supercell of 48 atoms that repeats every 9.0 Å, with the crystal's lattice held. The interstitial and its saddles were then relaxed again in a cell of 288 atoms (15.3 Å), whose energies are given. The potential has no notion of charge. The interstitial can rest in several forms. Form A is at (0.50, 0.10, 0.25), with 6 O at 2.03 to 2.13 Å and 3 Ta at 2.61 to 2.95 Å. Form B, which is 0.11 eV higher, is at (0.00, 0.62, 0.25), with 6 O at 2.10 Å and 2 Ta at 2.64 Å. Energies are counted from the interstitial's lowest form. The interstitial's lowest hops are one from form A to form A, in which 2 atoms move together, by 2.44 and 2.44 Å, with its saddle at 0.82 eV (1.73 in the smaller cell); one from form A to form A, of 2.81 Å in the bc plane, at 1.71 eV (1.39 in the smaller cell); one from form A to form B, in which 2 atoms move together, by 2.50 and 2.44 Å, at 2.20 eV; one from form B to form B, of 2.88 Å along ⟨012⟩, at 2.54 eV (2.08 in the smaller cell); one from form A to form B, in which 2 atoms move together, by 2.81 and 2.44 Å, at 2.65 eV. Of 22 candidate hops, 6 were followed to a saddle. As the potential relaxes them, without DFT, the hops that it followed to a saddle cross the crystal along a at 0.82 eV, which fails a check and may be far off. That figure doesn't count as a value. Halfway along, and roughly relaxed by the potential in the smaller cell, one hop whose saddle wasn't reached lies at 0.29 eV. The search broke down there, so that is no result. Its band had its highest image at 13.98 eV when given up, which is no result either. The search was then repeated with PET-OMat as the potential. As the potential relaxes them, without DFT, the hops that it followed to a saddle cross the crystal along a at 0.85 eV, which fails a check and may be far off. That figure doesn't count as a value. Halfway along, and roughly relaxed by the potential in the smaller cell, one hop whose saddle wasn't reached lies at 0.21 eV. The search broke down there, so that is no result. Its band had its highest image at 10.97 eV when given up, which is no result either. Every barrier, place, length and energy here, but the perfect crystal's, comes from structures that the learned potential relaxed and DFT didn't. Fixed settings of the search for hops, unless a run says otherwise: BFGS relaxes the defect's forms to 0.015 eV/Å or for 150 steps, whichever comes first. A band starts with 5 to 9 images between its ends, and has springs of 1 eV/Å² and the improved tangent. FIRE moves it to 0.3 eV/Å or for 25 steps, and then, with its top image climbing and looser limits for the others, to 0.04 eV/Å or for 80 steps. A band that passes a resting place is split there. A top image that hasn't settled is then moved on its own, by BFGS. A hop is given up if its ends relax to other places, if over 0.12 eV/Å is left on its top image, or if an atom jumps over 2.2 Å between images. In a larger cell BFGS relaxes each form and saddle to 0.01 eV/Å or for 110 steps, with a saddle kept from moving along its band. Any band still running 120 minutes into the search is stopped, and so is any relaxation at 180 minutes. Within one search, any second potential only recalculates the energies, with no atom moved, and its figures aren't given here.", "In hindsight, the atoms don't move in step in the hops whose moves are 2.44 and 2.44 Å; and 2.50 and 2.44 Å; and 2.81 and 2.44 Å, though they're said to move together. At the top of each path, at least one of them has under a third of the fastest one's pace, for the length of its move.", "The remaining notes are on the crystal's structure and ground state.", "Learned potentials relaxed some other structures of this formula and put them higher, and DFT didn't calculate them, so one may still be lower."]}, "run_times": {"this_calculation": ["The learned potential PET-MAD, relaxations and nudged elastic bands for an interstitial's hops (49 atoms, at least 6 paths, minima and saddles relaxed again with 289 atoms): 23 min on 16 vCPUs (Intel Xeon).", "The learned potential PET-OMat, relaxations and nudged elastic bands for an interstitial's hops (49 atoms, at least 8 paths, minima and saddles relaxed again with 289 atoms): 44 min on 16 vCPUs (AMD EPYC).", "Together these used 18 vCPU-hours."]}}